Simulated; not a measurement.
{"formula": "CsRbSnCl4", "space_group": "I4mm", "property": "electric field gradients and quadrupole couplings", "method": {"name": "r²SCAN+rVV10", "program": "dft", "known_error": "In our tests on 74 crystals, 83 quadrupole couplings of various elements lay typically 10% from the measured ones, and within 25% four times in five, though small ones can be far off."}, "notes": ["The gradients are for atoms at rest. Vzz is the tensor's principal value of largest size. A coupling is the size of eQVzz/h, for the isotope's tabulated quadrupole moment Q (Stone, IAEA, INDC(NDS)-0833, 2021). A site's number counts its element's sites in the structure's order.", "Spin–orbit coupling is left out, which can move the gradients at and beside Sn. In our tests it moved some heavy elements' by next to nothing, and Bi's in Bi₂Se₃ by over half.", "The remaining notes are on the crystal's structure and ground state.", "The gap of a halide in r²SCAN+rVV10 is typically 25 to 35% too narrow, by our tests.", "With spin–orbit coupling a gap in r²SCAN+rVV10 is usually too narrow, so it needn't be nearer the real one than the gap without."], "values": {"sites": {"Cs": {"Vzz_1e21_V_per_m2": -2.6, "asymmetry": 0.0, "isotope": "133Cs", "quadrupole_coupling_size_MHz": 0.216, "highest_NQR_line_MHz": 0.046}, "Rb": {"Vzz_1e21_V_per_m2": -2.49, "asymmetry": 0.0, "isotope": "87Rb", "quadrupole_coupling_size_MHz": 8.05, "highest_NQR_line_MHz": 4.03}, "Sn": {"Vzz_1e21_V_per_m2": -1.18, "asymmetry": 0.0}, "Cl1": {"Vzz_1e21_V_per_m2": 3.06, "asymmetry": 0.0, "Vzz_axis": "along c (along its bonds to Rb and Sn)", "isotope": "35Cl", "quadrupole_coupling_size_MHz": 6.04, "highest_NQR_line_MHz": 3.02}, "Cl2": {"Vzz_1e21_V_per_m2": 6.24, "asymmetry": 0.0, "Vzz_axis": "along c (towards a neighbouring Sn)", "isotope": "35Cl", "quadrupole_coupling_size_MHz": 12.3, "highest_NQR_line_MHz": 6.16}, "Cl3": {"Vzz_1e21_V_per_m2": 9.08, "asymmetry": 0.19, "Vzz_axis": "at right angles to c (towards a neighbouring Sn)", "isotope": "35Cl", "quadrupole_coupling_size_MHz": 17.9, "highest_NQR_line_MHz": 9.02}}}, "structure": {"cell": {"a": 5.468, "c": 16.849}, "sites": [["Cs", "2a", 0, 0, 0], ["Rb", "2a", 0, 0, 0.2783], ["Sn", "2a", 0, 0, 0.641], ["Cl", "2a", 0, 0, 0.4679], ["Cl", "2a", 0, 0, 0.8014], ["Cl", "4b", 0, 0.5, 0.1481]], "relaxed_in": "r²SCAN+rVV10", "starting_structure": "a calculated one from the Alexandria database"}, "ground_state": {"method": "r²SCAN+rVV10", "program": "dft", "energy_above_hull_meV_per_atom": 55, "magnetic_order": "none"}, "notes_on_the_results": {"notes": ["By Löwdin's projections, Cl1's p orbital along the axis of Vzz holds 1.82 electrons, and the two across it 1.89 each on average; Cl2's p orbital along the axis of Vzz holds 1.73 electrons, and the two across it 1.93 each on average; Cl3's p orbital along the axis of Vzz holds 1.68 electrons, and the two across it 1.91 each on average. These counts move charge from anions to cations, so they compare only between sites with like neighbours, and to about 0.03 electron. In our tests such counts followed large changes of a gradient, but not always those of about 10%."]}, "run_times": {"this_property": ["r²SCAN+rVV10 single point with electric field gradients (7 atoms, 147 k-points): 17 s on 4 vCPUs (Intel Xeon).", "r²SCAN+rVV10 single point (7 atoms, 147 k-points): 24 s on 4 vCPUs (Intel Xeon).", "Together these used 2.7 vCPU-minutes."]}}